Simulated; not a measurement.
{"formula": "(HNO3)(XeF2)", "space_group": "Pnma", "property": "refractive index and optical absorption", "method": {"name": "r²SCAN+rVV10 by independent particles, moved to HSE06's gap, without excitons, local fields, phonons or spin–orbit coupling", "program": "dft", "known_error": "In our tests on three crystals of molecules or rare-gas atoms the refractive index was 6 to 9% too high, partly because their relaxed cells are denser than the measured ones."}, "notes": ["Local fields, which are strong in a molecule or a molecular ion, would lower the index most along its bonds, and can halve the birefringence. If p, d or f levels of Xe form a band edge, spin–orbit coupling mixes them, which can brighten a weak or forbidden transition, though not one that parity forbids, and can shrink the spread between polarisations.", "The onsets rest on HSE06's gap, which is too narrow in such crystals, and leave out excitons, which lower a real edge and so take back much of that error, or reverse it. In our two tests, that gap lay 0.3 and 0.4 eV above the measured edge of absorption.", "Coordinates of k are in the reciprocal axes of the conventional cell.", "The remaining notes are on the crystal's structure and ground state.", "In a crystal of molecules, the gap in r²SCAN+rVV10 was typically 35 to 45% narrower than by G₀W₀ in our tests."], "caution": "Some of these results are doubtful; see the notes after them.", "values": {"refractive_index_at_long_wavelengths": 1.67, "electronic_permittivity": 2.78, "refractive_index_at_589_nm": 1.69, "refractive_index_at_589_nm_by_polarisation": {"along a": 1.82, "along b": 1.44, "along c": 1.8}, "birefringence_at_long_wavelengths": 0.358, "birefringence_at_589_nm": 0.384, "abbe_number": 36, "onset_of_direct_absorption_at_1_per_μm_eV": 4.76, "onset_above_band_gap_eV": 0.1, "onset_of_direct_absorption_at_10_per_μm_eV": 6.22, "direct_absorption_at_589_nm_per_μm": 0, "efficiency_of_an_ideal_solar_cell_0.5_μm_thick_by_direct_absorption_percent": 0.0}, "structure": {"cell": {"a": 17.206, "b": 5.517, "c": 4.696}, "sites": [["Xe", "4c", 0.0832, 0.25, 0.2192], ["N", "4c", 0.3252, 0.25, 0.1868], ["H", "4c", 0.2573, 0.25, 0.5026], ["O", "4c", 0.2673, 0.25, 0.0388], ["O", "4c", 0.3146, 0.25, 0.4751], ["O", "4c", 0.3922, 0.25, 0.1116], ["F", "4c", 0.0103, 0.25, 0.8914], ["F", "4c", 0.1612, 0.25, 0.5537]], "relaxed_in": "r²SCAN+rVV10", "starting_structure": "a measured one from the Crystallography Open Database"}, "ground_state": {"method": "r²SCAN+rVV10", "program": "dft", "energy_above_hull_meV_per_atom": 136, "magnetic_order": "none"}, "notes_on_the_results": {"notes": ["Every transition is moved up by 1.41 eV, which makes the least direct gap 4.72 eV, as in HSE06. The band gap in HSE06 is 4.66 eV, and without phonons nothing is absorbed between the two.", "The transition across r²SCAN+rVV10's least direct gap, at the zone-boundary point k = (0, 0, 0.5), is weak: its Kane energy 2|p|²/m is 0.02 eV, as a mean over polarisations (0.07 along a, 0.00 along b and 0.00 along c). Several states lie at each end, and the Kane energy is summed over those at one end. The first transition at that point whose mean Kane energy is 1 eV or more lies 2.26 eV higher.", "Some polarisation reaches 1 per μm at 4.73 eV, and at 5.18 eV all of them do, a spread of 0.45 eV. By axis, it is first reached at 4.73 eV along a, 5.18 eV along b and 4.79 eV along c.", "Up to 12 eV, the mean ε₂, smoothed by 0.1 eV, has peaks of 9.2 at 7.4 eV, 0.37 at 8.7 eV and 1.1 at 10.9 eV.", "Spin–orbit coupling, which is left out, narrows the least direct gap by 0.14 eV, and may move the onsets by as much."]}, "run_times": {"this_property": ["HSE06 single point with band energies (32 atoms, 12 k-points, bands at 6 k-points): 33 s on 16 vCPUs (Intel Xeon).", "r²SCAN+rVV10 single point with independent-particle optics (32 atoms, 40 k-points, 20-point k-mesh for the optics, 188 bands, k·p interpolation between the k-points): 32 s on 16 vCPUs (Intel Xeon).", "r²SCAN+rVV10 single point with independent-particle optics (32 atoms, 40 k-points, 1 k-point for the optics, 50 empty bands): 29 s on 16 vCPUs (Intel Xeon).", "Together these used 25 vCPU-minutes."]}}